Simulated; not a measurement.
{"material": "amorphous Si₅₃B₄₇ oxynitride with 46% N", "family": "silicate glasses and oxynitrides", "design": {"base": "Si", "second": "B", "second_percent": 47, "third": null, "third_percent": 0, "fourth": null, "fourth_percent": 0, "nitrogen": 46}, "nominal_atomic_percent": {"B": 19.3, "N": 27.11, "O": 31.82, "Si": 21.77}, "method": "One cell of this glass, which learned potentials quenched from the melt and DFT then relaxed. One cell's values scatter about the glass's. Springs kept the hot anions from pairing. So fast a quench leaves more disorder than a real glass has, and the composition may really crystallise or unmix. VASP then calculated the cells in r²SCAN+rVV10 at one k-point, without spin. A cell counts as relaxed if no force is over 0.15 eV/Å. A learned potential proposes how the ions follow a strain or a field, and directions in which it slides are pinned. That can leave one cell's modulus a fifth too high. The moduli are Voigt's averages, an upper bound. Neighbours are counted within 1.32 times the cation's usual distance to its three nearest anions, and their means are over the cations. The mean bond length averages each kind of bond's median. The formation energy is from the elements' crystals and molecules, whose runs had their own cutoff and k-meshes, with no correction. The electrons' responses are plain r²SCAN's. The spectrum is of independent electrons on a finer mesh, with the empty bands raised by HSE06's shift. Tauc's line is fitted where α is 30,000 to 200,000 per cm, and no gap is given where it ends well below the cells' lowest transitions. The index is at 633 nm, from ε∞ in a finite field, with that spectrum's dispersion.", "check_against_measurements": {"summary": "Against measurements on dense films and bulk glasses of oxides and oxynitrides, this method's mean error, and its root-mean-square error in a change, were: density 1% low and 5% (45 cases); Young's modulus 18% low and 21% (29 cases); index 1% high and 3% (34 cases); dielectric constant κ 3% low and 37% (76 cases); Tauc gap 13% low and 23% (31 cases, and 1 with no value). Over amorphous materials of all sorts, they were 1% high and 2% for 50 bond lengths, and 1% high and 13% for 53 coordination numbers. No formation energy or thermal conductivity was compared.", "properties": {"density": {"bar": "met", "least_change_taken_as_resolved": "12%"}, "Young's modulus": {"bar": "missed, with an error in a change of 21% (23% among films), against a bar of 11% and 64% for predicting no change", "least_change_taken_as_resolved": "26%"}, "refractive index": {"bar": "missed, with an error in a change of 4.1% among films, against a bar of 3.5% and 19% for predicting no change", "least_change_taken_as_resolved": "7%"}, "dielectric constant κ": {"bar": "missed, with an error in a change of 37% (45% among films), against a bar of 15% and 90% for predicting no change", "least_change_taken_as_resolved": "57%"}, "Tauc gap": {"bar": "missed, with an error in a change of 23%, against a bar of 9% and 39% for predicting no change", "least_change_taken_as_resolved": "26%"}, "mean bond length": {"bar": "missed, with an error in a change of 2.7% among films, against a bar of 2% and 22% for predicting no change", "least_change_taken_as_resolved": "4%"}, "mean coordination number": {"bar": "missed, with an error in a change of 13% (15% among films), against a bar of 10% and 69% for predicting no change", "least_change_taken_as_resolved": "17%"}}}, "caution": "Some of these results are doubtful; see the notes after them.", "atoms_in_the_cell": {"B": 19, "N": 27, "O": 32, "Si": 22}, "density_g_per_cm3": 2.447, "youngs_modulus_gpa": 119.283, "mean_coordination": 3.512, "mean_bond_length_angstrom": 1.583, "formation_energy_ev_per_atom": -1.873, "static_dielectric_constant": 5.332, "refractive_index": 1.715, "tauc_gap_ev": 5.381, "bulk_modulus_gpa": 87.293, "shear_modulus_gpa": 46.878, "electronic_dielectric_constant": 2.881, "hse06_gap_between_levels_at_gamma_ev": 4.434, "failures": [], "structure_from_the_learned_potential": {"cubic_cell_side_angstrom": 10.539, "positions_angstrom": {"B": [[0.954, 8.407, 3.871], [3.318, 0.718, 1.159], [8.649, 2.327, 4.745], [3.668, 5.072, 8.274], [1.567, 1.161, 8.376], [7.726, 4.032, 7.961], [9.829, 0.568, 8.636], [4.609, 9.64, 10.271], [6.875, 9.277, 3.697], [3.017, 10.072, 7.047], [5.536, 3.731, 6.788], [0.951, 9.412, 8.444], [1.779, 2.831, 1.463], [1.881, 4.717, 10.035], [8.294, 2.414, 0.772], [9.539, 2.569, 9.015], [9.893, 5.619, 4.982], [7.27, 9.527, 6.131], [0.299, 2.059, 3.488]], "N": [[10.057, 8.245, 3.758], [3.586, 6.485, 8.274], [5.253, 7.734, 2.053], [1.22, 5.987, 9.935], [4.503, 4.005, 7.76], [2.514, 1.67, 1.297], [0.567, 2.852, 2.298], [1.769, 10.388, 7.774], [5.199, 4.028, 5.372], [4.374, 8.259, 10.037], [7.743, 9.43, 10.225], [6.809, 3.063, 7.33], [0.555, 5.187, 4.803], [6.342, 9.589, 5.033], [4.183, 10.205, 0.995], [7.049, 10.408, 7.312], [6.598, 10.055, 2.483], [8.304, 3.322, 1.84], [10.262, 8.133, 0.718], [7.471, 7.965, 3.567], [3.428, 0.321, 5.9], [10.105, 9.717, 8.828], [6.265, 7.962, 8.185], [9.907, 5.483, 1.417], [2.114, 4.115, 0.82], [0.219, 1.64, 8.613], [2.425, 4.39, 8.721]], "O": [[6.876, 5.436, 2.83], [3.589, 4.995, 3.209], [8.405, 8.754, 5.991], [4.101, 5.738, 0.734], [1.526, 8.273, 8.853], [8.577, 1.34, 8.612], [5.705, 1.419, 5.004], [6.411, 6.445, 10.368], [5.837, 3.041, 2.893], [1.093, 6.548, 7.077], [4.215, 9.924, 3.619], [7.262, 5.324, 8.101], [9.018, 3.699, 8.345], [1.826, 6.603, 1.901], [9.207, 10.234, 1.86], [5.364, 10.371, 9.387], [1.2, 1.468, 4.354], [9.529, 1.881, 3.832], [7.9, 3.46, 4.471], [8.739, 7.252, 9.122], [3.547, 2.309, 4.053], [1.748, 7.767, 4.766], [2.364, 2.767, 6.386], [5.263, 6.6, 4.507], [9.424, 2.712, 10.49], [2.771, 1.761, 8.706], [3.848, 9.016, 7.37], [7.485, 1.341, 0.643], [3.078, 5.721, 5.668], [8.763, 6.229, 5.196], [8.533, 1.59, 5.892], [1.279, 9.247, 2.791]], "Si": [[3.022, 3.09, 7.847], [9.26, 8.595, 9.904], [10.264, 9.025, 2.187], [4.985, 9.439, 2.281], [6.223, 6.865, 3.22], [6.689, 9.576, 8.787], [9.899, 3.906, 1.595], [7.713, 10.359, 1.179], [5.091, 2.719, 4.283], [2.889, 5.365, 1.766], [5.031, 7.028, 0.511], [4.884, 10.53, 4.982], [4.26, 5.343, 4.678], [2.556, 1.686, 5.184], [0.49, 6.545, 0.869], [1.823, 6.719, 8.518], [8.723, 7.815, 4.675], [7.583, 1.51, 7.199], [7.209, 6.702, 8.957], [7.238, 3.865, 3.002], [1.584, 6.309, 5.549], [4.518, 7.896, 8.342]]}}, "structure_relaxed_by_dft": {"cubic_cell_side_angstrom": 10.515, "positions_angstrom": {"B": [[0.961, 8.411, 3.881], [3.308, 0.717, 1.144], [8.633, 2.303, 4.731], [3.654, 5.053, 8.26], [1.571, 1.151, 8.337], [7.72, 4.029, 7.924], [9.804, 0.573, 8.616], [4.586, 9.614, 10.231], [6.862, 9.273, 3.702], [3.0, 10.037, 7.022], [5.53, 3.73, 6.766], [0.949, 9.389, 8.438], [1.765, 2.815, 1.475], [1.863, 4.693, 10.02], [8.28, 2.407, 0.768], [9.542, 2.584, 8.981], [9.873, 5.584, 4.971], [7.242, 9.491, 6.126], [0.278, 2.026, 3.48]], "N": [[10.042, 8.227, 3.76], [3.571, 6.464, 8.263], [5.252, 7.711, 2.038], [1.21, 5.966, 9.922], [4.499, 3.998, 7.74], [2.469, 1.644, 1.272], [0.56, 2.834, 2.315], [1.752, 10.351, 7.737], [5.189, 4.025, 5.348], [4.374, 8.232, 10.002], [7.725, 9.406, 10.21], [6.798, 3.058, 7.307], [0.576, 5.214, 4.775], [6.311, 9.556, 5.039], [4.158, 10.165, 0.98], [7.042, 10.382, 7.298], [6.57, 10.039, 2.481], [8.288, 3.319, 1.827], [10.244, 8.127, 0.734], [7.462, 7.964, 3.56], [3.409, 0.318, 5.887], [10.083, 9.703, 8.827], [6.264, 7.943, 8.144], [9.877, 5.487, 1.444], [2.089, 4.106, 0.841], [0.229, 1.641, 8.584], [2.409, 4.355, 8.716]], "O": [[6.875, 5.423, 2.823], [3.584, 4.987, 3.208], [8.39, 8.724, 5.983], [4.086, 5.712, 0.728], [1.526, 8.26, 8.877], [8.558, 1.351, 8.59], [5.684, 1.423, 5.003], [6.391, 6.417, 10.321], [5.831, 3.02, 2.873], [1.079, 6.554, 7.07], [4.197, 9.896, 3.613], [7.247, 5.32, 8.05], [9.019, 3.708, 8.298], [1.833, 6.611, 1.905], [9.184, 10.225, 1.87], [5.345, 10.346, 9.347], [1.167, 1.456, 4.375], [9.476, 1.824, 3.796], [7.907, 3.459, 4.463], [8.729, 7.231, 9.115], [3.532, 2.294, 4.018], [1.761, 7.786, 4.781], [2.37, 2.775, 6.362], [5.27, 6.599, 4.494], [9.41, 2.723, 10.459], [2.792, 1.725, 8.664], [3.835, 8.976, 7.331], [7.47, 1.339, 0.626], [3.09, 5.74, 5.674], [8.747, 6.205, 5.199], [8.535, 1.581, 5.889], [1.271, 9.273, 2.802]], "Si": [[3.024, 3.078, 7.833], [9.243, 8.578, 9.896], [10.237, 9.019, 2.198], [4.958, 9.412, 2.271], [6.231, 6.858, 3.2], [6.679, 9.554, 8.77], [9.888, 3.901, 1.594], [7.687, 10.339, 1.184], [5.072, 2.718, 4.26], [2.876, 5.351, 1.768], [5.016, 7.001, 0.5], [4.867, 10.5, 4.98], [4.258, 5.345, 4.673], [2.545, 1.685, 5.164], [0.49, 6.537, 0.883], [1.813, 6.712, 8.513], [8.705, 7.786, 4.672], [7.563, 1.506, 7.182], [7.198, 6.688, 8.918], [7.228, 3.852, 2.994], [1.592, 6.315, 5.544], [4.515, 7.866, 8.307]]}}, "notes_on_the_results": {"known_limit": "Over the 6 cells of amorphous Si₅₃B₄₇ oxynitride with 46% N, 9 of the 116 B atoms have only two neighbours. The learned potential's fast quench often leaves such atoms, so boron's coordination here, and the properties that depend on it, needn't be a real glass's."}, "run_times": ["melt and quench on the learned potential PET-MAD-S 1.6 (with VASP's single points, to correct its pressure), 6 runs (100 to 102 atoms): 6,771 to 7,018 s each on 4 vCPUs (AMD EPYC).", "r²SCAN+rVV10 relaxation in VASP, 6 runs (100 to 102 atoms): 207 to 466 s each on 16 vCPUs (AMD EPYC, Intel Xeon).", "r²SCAN response to a field in VASP, 4 runs (100 to 102 atoms): 981 to 1,314 s each on 16 vCPUs (AMD EPYC, Intel Xeon).", "r²SCAN+rVV10 force constants in VASP, 4 runs (100 to 102 atoms): 503 to 792 s each on 16 vCPUs (AMD EPYC).", "r²SCAN+rVV10 elastic constants in VASP, 6 runs (100 to 102 atoms): 505 to 975 s each on 16 vCPUs (AMD EPYC, Intel Xeon).", "HSE06 levels in VASP, 4 runs (100 to 102 atoms): 76 to 146 s each on 16 vCPUs (AMD EPYC, Intel Xeon).", "r²SCAN optical spectrum in VASP, 4 runs (100 to 102 atoms): 328 to 663 s each on 16 vCPUs (AMD EPYC, Intel Xeon)."]}